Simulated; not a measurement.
{"formula": "BaWF7", "space_group": "P2_1/c", "property": "refractive index and optical absorption", "method": {"name": "r²SCAN+U by independent particles, moved to HSE06's gap, without excitons, local fields, phonons or spin–orbit coupling", "program": "dft", "known_error": "We have no test on magnets, and in our tests on 54 other crystals with direct gaps over 1.2 eV, it missed the refractive index measured below the gap by 3% on average."}, "notes": ["Those differ slightly, which adds to the error of any difference between the runs, and can by itself fail a check.", "In a magnet one shift for all transitions is crude, and those within an ion's own shell, which colour many such crystals, are missing. If p, d or f levels of W form a band edge, spin–orbit coupling mixes them, which can brighten a weak or forbidden transition, though not one that parity forbids, and can shrink the spread between polarisations.", "Spin–orbit coupling, which is left out, may change the gap and this spectrum.", "The onsets share the error of HSE06's gap. In our one test on a magnet of a 4d or 5d metal HSE06's gap was about 2 eV wider than the measured one, and in 44 magnetic insulators of 3d metals it missed by 0.7 eV on average.", "Coordinates of k are in the reciprocal axes of the conventional cell.", "The remaining notes are on the crystal's structure and ground state.", "The gap in r²SCAN+U may be too narrow, but a U on Mo or W can also open a gap in a crystal that is really a metal.", "The magnetic orders were compared without spin–orbit coupling, which is strong on W, and can change which is lowest.", "r²SCAN+U can choose the wrong magnetic order, or give one to a crystal that really has none.", "A U can give moments to a compound with one d electron that really has none, as it does the metal SrVO₃, and VO₂, whose ions really pair."], "caution": "The crystal's structure or ground state is in some doubt; see the notes after the results.", "values": {"refractive_index_at_long_wavelengths": 1.61, "electronic_permittivity": 2.6, "refractive_index_at_589_nm": 1.64, "refractive_index_at_589_nm_by_polarisation": {"along c": 1.62, "along a": 1.64, "along b": 1.65}, "birefringence_at_long_wavelengths": 0.022, "birefringence_at_589_nm": 0.024, "abbe_number": null, "onset_of_direct_absorption_at_1_per_μm_eV": 3.78, "onset_above_band_gap_eV": 1.59, "onset_of_direct_absorption_at_10_per_μm_eV": 6.42, "direct_absorption_at_589_nm_per_μm": 0, "efficiency_of_an_ideal_solar_cell_0.5_μm_thick_by_direct_absorption_percent": 1.9}, "structure": {"cell": {"a": 5.453, "b": 9.917, "c": 10.248, "beta": 92.09}, "sites": [["Ba", "4e", 0.1938, 0.1718, 0.0079], ["W", "4e", 0.3316, 0.6034, 0.1854], ["F", "4e", 0.0535, 0.6953, 0.2434], ["F", "4e", 0.1084, 0.539, 0.6196], ["F", "4e", 0.179, 0.0566, 0.6248], ["F", "4e", 0.2686, 0.6976, 0.0225], ["F", "4e", 0.3802, 0.0328, 0.378], ["F", "4e", 0.3881, 0.541, 0.3627], ["F", "4e", 0.4679, 0.2447, 0.7612]], "relaxed_in": "r²SCAN+U (U = 3 eV on W)", "starting_structure": "a calculated one from the Materials Project"}, "ground_state": {"method": "r²SCAN+U", "program": "dft", "energy_above_hull_meV_per_atom": 89, "magnetic_order": "ferromagnetic", "kind_of_order_is_decided_in_this_method": false}, "notes_on_the_results": {"notes": ["Every transition is moved up by 0.02 eV, which makes the least direct gap 2.21 eV, as in HSE06. That is also its band gap, to within 0.02 eV.", "The transition across r²SCAN+U's least direct gap, at the zone-boundary point k = (0.5, 0, 0), is forbidden or nearly so: its Kane energy 2|p|²/m is under 0.01 eV. No transition at that point up to 3.0 eV higher has a mean Kane energy of 1 eV.", "Direct absorption that is under 1 per μm, but can still matter in a thick piece, begins at the least direct gap of 2.21 eV.", "Some polarisation reaches 1 per μm at 3.67 eV, and each has done so by 3.94 eV. But they don't all reach it at once until 5.98 eV.", "Up to 9 eV, the mean ε₂, smoothed by 0.1 eV, has peaks of 0.14 at 4.2 eV, 2.9 at 7.0 eV and 1.7 at 7.9 eV.", "The mean index rises by 0.0084 from 656 to 486 nm, for an Abbe number of 76.0, which doesn't count, since the crystal absorbs at or near those wavelengths.", "Sunlight (AM1.5G) offers 10.7 mA/cm² above the band gap of 2.20 eV, of which a film 500 nm thick on a mirror, with no reflection at its front, absorbs 1.1. With only the radiative loss of a perfect absorber with that gap, a film's efficiency would be 1.9%.", "The remaining notes are on the crystal's structure and ground state.", "The crystal lies 89 meV per atom above another structure of this formula, one built by analogy with a form of SrTaF₇, in space group P2_1/m.", "The magnetic order is undecided, since the lowest states are too close to rank with confidence."]}, "run_times": {"this_property": ["HSE06 single point with band energies (36 atoms, 16 k-points, bands at 5 k-points, spin-polarised): 59 s on 32 vCPUs (AMD EPYC).", "PBEsol+U single point, 2 runs (36 atoms, 4 k-points, spin-polarised): 10 to 17 s each on 4 vCPUs.", "PBEsol+U search for the lowest filling of the orbitals (36 atoms, 4 k-points, spin-polarised, light settings): 5.8 min on 4 vCPUs (Intel Xeon Platinum 8259CL).", "HSE06 single point with band energies (36 atoms, 16 k-points, bands at 5 k-points, spin-polarised): 7.6 min on 32 vCPUs (AMD EPYC).", "r²SCAN+U single point with independent-particle optics (36 atoms, 72 k-points, 36-point k-mesh for the optics, 303 bands, k·p interpolation between the k-points, spin-polarised): 2.3 min on 16 vCPUs (AMD EPYC).", "r²SCAN+U single point with independent-particle optics (36 atoms, 72 k-points, 1 k-point for the optics, 93 empty bands, spin-polarised): 1.8 min on 16 vCPUs (AMD EPYC).", "Together these used 6.1 vCPU-hours."]}}